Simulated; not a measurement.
{"formula": "NaVSi2O6", "space_group": "C2/c", "property": "formation and cohesive energy", "units": {"formation energy": "eV per atom", "cohesive energy": "eV per atom"}, "notes": ["The measured volume is a single paper's, mostly at room temperature, and other papers' can differ from it by 1 or 2%.", "These energies are for 0 K, without zero-point motion, and without spin–orbit coupling unless their method names it.", "The starting structure is a measured one from the Crystallography Open Database, with 20 atoms in the primitive cell.", "The ground states with a U are in r²SCAN+U (U = 1 eV on V) and PBE+U (U = 2.4 eV on V).", "Each ground state has the lowest of a few collinear magnetic orders, which needn't be the real crystal's.", "A method without structure_from relaxed the crystal itself. Its time sums all of its runs on this crystal, with any search of magnetic orders. A method with structure_from starts from that ground state, whose runs its time leaves out, and so does one with relaxed_again_from, which then relaxes the crystal by its own method. Runs on elements and free atoms, which many crystals share, are mostly left out too. Machines differ, so like runs' times can differ severalfold. K-points are counted before symmetry."], "notes_on_several_methods": [{"methods": ["LDA", "PBEsol", "optB86b-vdW", "rev-vdW-DF2", "vdW-DF-cx", "vdW-DF3-opt2"], "note": "The ground state's runs didn't search the filling of the open d or f shell, so a state of lower energy, perhaps with a gap, may have been missed."}], "calculated": {"the local density approximation": [{"method": "LDA", "program": "our DFT code", "notes": ["Its PAW files were made for PBE, and in tests two programs' LDA formation energies typically differed by 0.01 eV per atom, and by 0.02 in oxides."], "values": {"formation energy": -2.841}, "volume_above_measured_percent": -3.9, "magnetic_order": "ferromagnetic, undecided", "vCPU_hours": 2.5, "longest_run": "Our DFT code, LDA single point (40 atoms, 240 k-points, spin-polarised): 61 s on 16 vCPUs (Intel Xeon)"}], "GGAs": [{"method": "BLYP", "program": "our DFT code", "values": {"formation energy": -2.617}, "volume_above_measured_percent": 5.9, "magnetic_order": "antiferromagnetic", "vCPU_hours": 1.5, "longest_run": "Our DFT code, BLYP single point with band energies (40 atoms, 112 k-points, bands at 173 k-points, spin-polarised): 65 s on 16 vCPUs (AMD EPYC)"}, {"method": "PBE", "program": "our DFT code", "values": {"formation energy": -2.509}, "volume_above_measured_percent": 3.3, "magnetic_order": "antiferromagnetic", "vCPU_hours": 2.3, "longest_run": "Our DFT code, PBE single point with band energies (40 atoms, 224 k-points, bands at 170 k-points, spin-polarised): 79 s on 16 vCPUs (AMD EPYC)"}, {"method": "PBEsol", "program": "our DFT code", "values": {"formation energy": -2.584}, "volume_above_measured_percent": -0.3, "magnetic_order": "ferromagnetic, undecided", "vCPU_hours": 2.7, "longest_run": "Our DFT code, PBEsol single point (40 atoms, 240 k-points, spin-polarised): 54 s on 16 vCPUs (AMD EPYC)"}, {"method": "revPBE", "program": "our DFT code", "values": {"formation energy": -2.367}, "volume_above_measured_percent": 5.9, "magnetic_order": "antiferromagnetic", "vCPU_hours": 1.6, "longest_run": "Our DFT code, revPBE single point with band energies (40 atoms, 112 k-points, bands at 173 k-points, spin-polarised): 1.7 min on 16 vCPUs (Intel Xeon)"}, {"method": "RPBE", "program": "our DFT code", "values": {"formation energy": -2.357}, "volume_above_measured_percent": 6.7, "magnetic_order": "antiferromagnetic", "vCPU_hours": 2.1, "longest_run": "Our DFT code, RPBE single point with band energies (40 atoms, 112 k-points, bands at 173 k-points, spin-polarised): 99 s on 16 vCPUs (AMD EPYC)"}], "GGAs with dispersion forces": [{"method": "BEEF-vdW", "program": "VASP 6.6.1", "values": {"formation energy": -2.549}, "volume_above_measured_percent": 3.7, "magnetic_order": "antiferromagnetic"}, {"method": "optB86b-vdW", "program": "VASP 6.6.1", "values": {"formation energy": -2.667}, "volume_above_measured_percent": 0.5, "magnetic_order": "ferromagnetic, undecided"}, {"method": "optB88-vdW", "program": "VASP 6.6.1", "values": {"formation energy": -2.743}, "volume_above_measured_percent": 1.1, "magnetic_order": "antiferromagnetic"}, {"method": "PBE+D3", "program": "our DFT code", "values": {"formation energy": -2.565}, "volume_above_measured_percent": 0.3, "magnetic_order": "antiferromagnetic", "vCPU_hours": 1.5, "longest_run": "Our DFT code, PBE+D3 relaxation (20 atoms, 175 k-points, spin-polarised, 11 steps): 52 s on 16 vCPUs (Intel Xeon)"}, {"method": "rev-vdW-DF2", "program": "VASP 6.6.1", "values": {"formation energy": -2.655}, "volume_above_measured_percent": 0.8, "magnetic_order": "ferromagnetic, undecided"}, {"method": "revPBE+D3", "program": "our DFT code", "values": {"formation energy": -2.479}, "volume_above_measured_percent": -0.1, "magnetic_order": "antiferromagnetic", "vCPU_hours": 1.8, "longest_run": "Our DFT code, revPBE+D3 single point with band energies (20 atoms, 224 k-points, bands at 185 k-points, spin-polarised): 60 s on 16 vCPUs (AMD EPYC)"}, {"method": "rVV10", "program": "VASP 6.6.1", "values": {"formation energy": -2.671}, "volume_above_measured_percent": 2.5, "magnetic_order": "antiferromagnetic"}, {"method": "vdW-DF-cx", "program": "VASP 6.6.1", "values": {"formation energy": -2.614}, "volume_above_measured_percent": 0.1, "magnetic_order": "ferromagnetic, undecided"}, {"method": "vdW-DF2", "program": "VASP 6.6.1", "values": {"formation energy": -2.76}, "volume_above_measured_percent": 5.9, "magnetic_order": "antiferromagnetic"}, {"method": "vdW-DF3-opt2", "program": "VASP 6.6.1", "values": {"formation energy": -2.687}, "volume_above_measured_percent": 0.2, "magnetic_order": "ferromagnetic, undecided"}], "meta-GGAs": [{"method": "LAK", "program": "VASP 6.6.1", "values": {"formation energy": -2.868}, "volume_above_measured_percent": 1.0, "magnetic_order": "antiferromagnetic", "notes_on_the_results": {"notes": ["Its formation energy is from bcc Na (space group Im-3m), bcc V (space group Im-3m, antiferromagnetic in LAK, unlike the real metal), Si (space group Fd-3m) and O₂ molecules."]}}, {"method": "MS2", "program": "VASP 6.6.1", "values": {"formation energy": -2.674}, "volume_above_measured_percent": -0.1, "magnetic_order": "ferromagnetic, undecided"}, {"method": "revTPSS", "program": "VASP 6.6.1", "notes": ["In our tests this functional took one or more elements, which it isn't run on, to energies that seem too low by over 0.1 eV per atom. A compound could do the same."], "values": {"formation energy": -2.585}, "volume_above_measured_percent": 1.5, "magnetic_order": "ferromagnetic, undecided"}, {"method": "r²SCAN", "program": "our DFT code", "values": {"formation energy": -2.832, "cohesive energy": 6.04}, "volume_above_measured_percent": 0.0, "magnetic_order": "antiferromagnetic", "vCPU_hours": 1.4, "longest_run": "Our DFT code, r²SCAN single point with band energies (20 atoms, 175 k-points, bands at 25 k-points, spin-polarised): 40 s on 16 vCPUs (Intel Xeon)"}, {"method": "r²SCAN", "program": "VASP 6.6.1", "values": {"formation energy": -2.839, "cohesive energy": 6.03}, "volume_above_measured_percent": -0.1, "magnetic_order": "antiferromagnetic"}, {"method": "r²SCAN+D3", "program": "our DFT code", "values": {"formation energy": -2.862}, "volume_above_measured_percent": -1.3, "magnetic_order": "antiferromagnetic", "vCPU_hours": 1.5, "longest_run": "Our DFT code, r²SCAN+D3 single point with band energies (20 atoms, 175 k-points, bands at 107 k-points, spin-polarised): 73 s on 16 vCPUs (AMD EPYC)"}, {"method": "r²SCAN+D4", "program": "our DFT code", "values": {"formation energy": -2.871}, "volume_above_measured_percent": -0.9, "magnetic_order": "antiferromagnetic", "vCPU_hours": 1.2, "longest_run": "Our DFT code, r²SCAN+D4 single point with band energies (20 atoms, 175 k-points, bands at 107 k-points, spin-polarised): 35 s on 16 vCPUs (AMD EPYC)"}, {"method": "r²SCAN+rVV10", "program": "our DFT code", "values": {"formation energy": -2.877, "cohesive energy": 6.16}, "volume_above_measured_percent": -1.1, "magnetic_order": "antiferromagnetic", "vCPU_hours": 1.3, "longest_run": "Our DFT code, r²SCAN+rVV10 single point with band energies (20 atoms, 175 k-points, bands at 25 k-points, spin-polarised): 35 s on 16 vCPUs (AMD EPYC)"}, {"method": "SCAN", "program": "VASP 6.6.1", "values": {"formation energy": -2.872}, "volume_above_measured_percent": -0.7, "magnetic_order": "antiferromagnetic", "notes_on_the_results": {"notes": ["Its formation energy is from bcc Na (space group Im-3m), bcc V (space group Im-3m, ferromagnetic in SCAN, unlike the real metal), Si (space group Fd-3m) and O₂ molecules."]}}], "functionals with a Hubbard U": [{"method": "PBE+U", "program": "our DFT code", "is_fitted_to_such_measurements": true, "notes": ["The reference energies of O₂, F₂, Cl₂ and each metal with a U, and most values of U, were fitted to measured formation enthalpies, which may have included this crystal's."], "values": {"formation energy": -2.839}, "volume_above_measured_percent": 4.0, "magnetic_order": "antiferromagnetic", "vCPU_hours": 0.99, "longest_run": "Our DFT code, PBE+U search for the lowest filling of the orbitals (20 atoms, 12 k-points, spin-polarised, light settings): 58 s on 4 vCPUs (AMD EPYC)"}, {"method": "r²SCAN+U", "program": "our DFT code", "is_fitted_to_such_measurements": true, "notes": ["The reference energies of O₂, F₂, Cl₂ and each metal with a U, and most values of U, were fitted to measured formation enthalpies, which may have included this crystal's."], "values": {"formation energy": -2.876}, "volume_above_measured_percent": 0.2, "magnetic_order": "antiferromagnetic", "vCPU_hours": 1.7, "longest_run": "Our DFT code, r²SCAN+U search for the lowest filling of the orbitals (20 atoms, 12 k-points, spin-polarised, light settings): 90 s on 4 vCPUs (AMD EPYC)"}], "hybrid functionals": [{"method": "B3LYP", "program": "our DFT code", "values": {}, "volume_above_measured_percent": 2.7, "magnetic_order": "antiferromagnetic", "vCPU_hours": 7.7, "longest_run": "Our DFT code, B3LYP single point (20 atoms, 30 k-points, spin-polarised): 5.0 min on 16 vCPUs (AMD EPYC)"}, {"method": "HSE06", "program": "our DFT code", "values": {"formation energy": -2.779}, "volume_above_measured_percent": 0.5, "magnetic_order": "antiferromagnetic", "vCPU_hours": 5.9, "longest_run": "Our DFT code, HSE06 single point (20 atoms, 30 k-points, spin-polarised): 4.7 min on 16 vCPUs (AMD EPYC)", "notes_on_the_results": {"notes": ["Its formation energy is from bcc Na (space group Im-3m), bcc V (space group Im-3m, ferromagnetic in the lowest state that our search found in HSE06, unlike the real metal; the moments lower it by about 35 meV per atom), Si (space group Fd-3m) and O₂ molecules."]}}, {"method": "HSE06+D3", "program": "our DFT code", "values": {"formation energy": -2.821}, "volume_above_measured_percent": -2.4, "magnetic_order": "antiferromagnetic", "vCPU_hours": 4.5, "longest_run": "Our DFT code, HSE06+D3 single point (20 atoms, 30 k-points, spin-polarised): 2.9 min on 16 vCPUs (AMD EPYC)", "notes_on_the_results": {"notes": ["Its formation energy is from bcc Na (space group Im-3m), bcc V (space group Im-3m, ferromagnetic in the lowest state that our search found in HSE06+D3, unlike the real metal; the moments lower it by about 35 meV per atom), Si (space group Fd-3m) and O₂ molecules."]}}, {"method": "HSEsol", "program": "our DFT code", "values": {"formation energy": -2.846}, "volume_above_measured_percent": -1.9, "magnetic_order": "antiferromagnetic", "vCPU_hours": 12, "longest_run": "Our DFT code, HSEsol relaxation (20 atoms, 30 k-points, spin-polarised, 4 steps): 12 min on 16 vCPUs (Intel Xeon)", "notes_on_the_results": {"notes": ["Its formation energy is from bcc Na (space group Im-3m), bcc V (space group Im-3m, ferromagnetic in the lowest state that our search found in HSEsol, unlike the real metal), Si (space group Fd-3m) and O₂ molecules."]}}, {"method": "PBE0", "program": "our DFT code", "values": {}, "volume_above_measured_percent": 0.4, "magnetic_order": "antiferromagnetic", "vCPU_hours": 5.0, "longest_run": "Our DFT code, PBE0 single point (20 atoms, 30 k-points, spin-polarised): 2.5 min on 16 vCPUs (AMD EPYC)"}, {"method": "r²SCAN0", "program": "our DFT code", "values": {}, "volume_above_measured_percent": -1.4, "magnetic_order": "antiferromagnetic", "vCPU_hours": 6.0, "longest_run": "Our DFT code, r²SCAN0 relaxation (20 atoms, 30 k-points, spin-polarised, 5 steps): 5.0 min on 16 vCPUs (Intel Xeon)"}, {"method": "r²SCANh", "program": "our DFT code", "values": {}, "volume_above_measured_percent": -0.6, "magnetic_order": "antiferromagnetic", "vCPU_hours": 4.3, "longest_run": "Our DFT code, r²SCANh single point (20 atoms, 30 k-points, spin-polarised): 2.1 min on 16 vCPUs (AMD EPYC)"}]}, "without_a_value": [{"methods": ["AM05 in VASP"], "why": "It ran, and gave no value of this that we count. Its report says: Elemental O couldn't be calculated in AM05, so there is no formation energy."}, {"methods": ["OFR2 in VASP"], "why": "Our set-up doesn't run it."}]}